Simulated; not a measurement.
{"reaction": "YCp3(C2H4) → YCp3 + C2H4", "what": "Loss of C2H4 from tris(cyclopentadienyl)(ethylene)yttrium as a neutral molecule, in the gas", "ligands": {"Cp": "cyclopentadienyl", "C2H4": "ethylene"}, "about": "Each species is calculated as one uncharged molecule in vacuum, in its lowest form found, whatever its form in a real solid, liquid or vapour. Molecules are chosen to fill series, and some have never been made.", "series": ["Loss of L from YCp3L as a neutral molecule, in the gas"], "method": {"program": "The DFT code, in Gaussian basis sets, with all electrons and scalar relativity (X2C).", "structures": "Shapes, conformers and spins were searched with the learned potential OrbMol-v2. The lowest few of each spin were then relaxed in PBE0-D3(BJ), which also gave the harmonic vibrations. That used x2c-TZVPPall on C and H, and the energies' basis on other atoms.", "energies": "Single points on those structures, each with a search for lower electronic states, in x2c-TZVPPall (quadruple zeta from K on) with added diffuse functions, and with no counterpoise correction. Open shells are unrestricted, and so is a singlet where that lowers it. Each species has the spin that is lowest in ωB97M-V, which is the main method. ωB97M(2) is a double hybrid.", "CCSD(T)": "On restricted Hartree–Fock orbitals, in x2c-TZVPPall, plus MP2's change on going to x2c-QZVPPall with added diffuse functions. Hf to Hg instead have cc-pwCVTZ-PP and cc-pwCVQZ-PP, with core potentials. The valence is correlated, with any shells just under it, and the rest is frozen. It isn't extrapolated to a complete basis.", "thermal_terms": "An ideal gas at 1 bar, of rigid rotors with PBE0-D3(BJ)'s unscaled harmonic vibrations. The entropy of modes under about 100 cm⁻¹ is damped by Grimme's formula. Only one conformer counts, so entropies and free energies of floppy molecules are rough. All the methods share these terms, and the spin–orbit shift.", "charges_and_bond_orders": "Intrinsic charges and spin populations come from the DFT code's own form of intrinsic atomic orbitals, and bond orders are Wiberg–Mayer indices in similar orbitals.", "spin_orbit_coupling": "Its shift is that of self-consistent two-component PBE0, in a triple-zeta basis with spin–orbit core potentials on heavy atoms. A light degenerate radical has its first-order lowering instead, and a free F, Cl or Br atom has its hydride's shift plus that lowering (an atom's from the DFT code's built-in PBE atom)."}, "check_against_measurements": "This reaction counts as unchecked, as the check had too few cases like it. On 25 measured binding enthalpies of neutral ligands (mostly CO on transition metals, and amines and ethers on group 13), ωB97M-V is off by a mean of 13 kJ/mol (12%), and misses the marks that were set beforehand.", "check_of_the_search": "Of 139 random reactions that were searched again, with 2.5 times the effort and other random starts, 0 of 263 species and 2 of 32 saddles came out over 4 kJ/mol lower. The largest fall in a barrier was 41 kJ/mol (13%). The reaction enthalpies moved by a mean of 0.1 kJ/mol (0.04%). That leaves out 1 whose repeat hadn't ended.", "products_less_reactants": {"enthalpy_at_298_K_kJ_per_mol": {"ωB97M-V": 20.5, "PBE0-D3(BJ)": 17.9, "r²SCAN-D4": 19.4, "ωB97M(2)": 18.1, "CCSD(T)": 17.9}, "agreement": "The 5 values agree on its sign. They span 3 kJ/mol, or 12% of ωB97M-V's.", "its_parts_kJ_per_mol": {"ωB97M-V electronic energy": 27.2, "spin–orbit shift": 0.0, "PBE0-D3(BJ) zero-point energy": -6.6, "heating to 298 K": -0.2}, "PBE0-D3(BJ)_entropy_at_298_K_J_per_mol_K": 132, "ωB97M-V_Gibbs_energy_at_1_bar_kJ_per_mol": {"298 K": -19, "500 K": -46, "700 K": -72}, "D3(BJ)_dispersion's_part_of_PBE0's_value_kJ_per_mol": 22.7}, "the_broken_bond_in_PBE0-D3(BJ)": {"ligand": "C2H4", "binds": "by 2 of its 2 possible donor atoms", "distances_Å": {"Y–C": [3.137, 3.176]}, "sum_of_those_bonds'_orders": 0.19, "ligand's_intrinsic_charge_e": 0.06, "ligand's_Bader_charge_e": 0.0, "electronic_energy_to_part_the_unrelaxed_fragments_kJ_per_mol": 42, "their_relaxation_afterwards_kJ_per_mol": {"the rest": -17, "the ligand": 0}}, "ceilings_on_the_rate": {"method": "A rough ceiling, as no path was searched: the equilibrium constant, times the rate at which the two products would rejoin if every collision of hard spheres 5 Å across did so, and at most kT/h. A barrier to rejoining, a change of spin or the need to line up makes the real rate lower, perhaps by powers of ten. It's the forward rate alone, in the high-pressure limit, so a small molecule at a reactor's pressure can be far slower, and a surface far faster. The rates aren't checked against measurements, and an error of 10 kJ/mol changes one 8-fold at 300 °C. The methods share their entropies, whose error can be tenfold too, and isn't in the spread.", "200 °C": "In every method it's at the cap that kT/h sets, 10^13.0 per s, so the energies don't limit it.", "300 °C": "In every method it's at the cap that kT/h sets, 10^13.1 per s, so the energies don't limit it.", "400 °C": "In every method it's at the cap that kT/h sets, 10^13.1 per s, so the energies don't limit it."}, "species": [{"species": "YCp3(C2H4)", "name": "tris(cyclopentadienyl)(ethylene)yttrium", "formula": "C17H19Y", "spin": "singlet", "starts_relaxed": {"by the learned potential": 48, "by DFT, until clearly higher": 3}, "in_PBE0-D3(BJ)": {"bonds_to_the_centre": [{"ligand": "Cp", "count": 1, "binds": "by 5 of its 5 possible donor atoms", "distances_Å": {"Y–C": [2.674, 2.68, 2.697, 2.732, 2.737]}, "sum_of_those_bonds'_orders": 0.98, "ligand's_intrinsic_charge_e": -0.42}, {"ligand": "Cp", "count": 1, "binds": "by 5 of its 5 possible donor atoms", "distances_Å": {"Y–C": [2.669, 2.67, 2.705, 2.726, 2.737]}, "sum_of_those_bonds'_orders": 0.98, "ligand's_intrinsic_charge_e": -0.43}, {"ligand": "Cp", "count": 1, "binds": "by 5 of its 5 possible donor atoms", "distances_Å": {"Y–C": [2.675, 2.682, 2.684, 2.722, 2.74]}, "sum_of_those_bonds'_orders": 0.98, "ligand's_intrinsic_charge_e": -0.42}, {"ligand": "C2H4", "count": 1, "binds": "by 2 of its 2 possible donor atoms", "distances_Å": {"Y–C": [3.137, 3.176]}, "sum_of_those_bonds'_orders": 0.19, "ligand's_intrinsic_charge_e": 0.06}], "angles_degrees": {"C2H4–Y–Cp": [95, 97, 101], "Cp–Y–Cp": [118, 119]}, "centre's_charge_e": {"intrinsic": 1.2, "Bader": 1.94}, "dipole_moment_D": 2.07, "highest_filled_level_eV": -5.48, "orbital_gap_eV": 4.52, "zero_point_energy_kJ_per_mol": 801.9, "entropy_at_298_K_J_per_mol_K": 571, "strongest_harmonic_infrared_bands_[cm⁻¹,km/mol]": [[265, 52], [785, 104], [794, 422], [804, 152], [998, 78]], "atoms_Å": "Y 0.000 0.000 0.000; C -0.532 2.071 1.643; C -0.641 2.579 0.341; C 0.645 2.584 -0.239; C 1.558 2.128 0.734; C 0.837 1.793 1.884; H -1.340 1.955 2.350; H -1.550 2.905 -0.139; H 0.893 2.935 -1.231; H 2.624 2.033 0.612; H 1.265 1.437 2.809; C -1.912 -1.765 -0.738; C -1.775 -0.857 -1.801; C -2.256 0.397 -1.369; C -2.714 0.254 -0.044; C -2.493 -1.075 0.347; H -1.645 -2.811 -0.754; H -1.379 -1.078 -2.779; H -2.301 1.295 -1.966; H -3.148 1.031 0.566; H -2.771 -1.512 1.295; C 1.763 -2.059 -0.243; C 2.532 -0.884 -0.054; C 2.387 -0.092 -1.203; C 1.510 -0.755 -2.087; C 1.151 -1.983 -1.501; H 1.712 -2.901 0.430; H 3.142 -0.654 0.807; H 2.859 0.860 -1.387; H 1.212 -0.403 -3.064; H 0.504 -2.727 -1.936; C 0.046 -1.999 2.418; C -0.447 -0.915 3.009; H -0.561 -2.625 1.774; H 1.066 -2.317 2.593; H -1.475 -0.605 2.870; H 0.153 -0.319 3.683"}}, {"species": "YCp3", "name": "tris(cyclopentadienyl)yttrium", "formula": "C15H15Y", "spin": "singlet", "starts_relaxed": {"by the learned potential": 32, "by DFT, until clearly higher": 1}, "in_PBE0-D3(BJ)": {"bonds_to_the_centre": [{"ligand": "Cp", "count": 3, "binds": "by 5 of its 5 possible donor atoms", "distances_Å": {"Y–C": [2.656, 2.656, 2.673, 2.674, 2.71]}, "sum_of_those_bonds'_orders": 0.99, "ligand's_intrinsic_charge_e": -0.42}], "angles_degrees": {"Cp–Y–Cp": [120]}, "centre's_charge_e": {"intrinsic": 1.26, "Bader": 1.95}, "dipole_moment_D": 0.0, "highest_filled_level_eV": -5.59, "orbital_gap_eV": 4.24, "zero_point_energy_kJ_per_mol": 661.1, "entropy_at_298_K_J_per_mol_K": 484, "strongest_harmonic_infrared_bands_[cm⁻¹,km/mol]": [[229, 22], [281, 79], [793, 476], [804, 174], [1041, 89]], "atoms_Å": "Y 0.000 0.000 0.000; C 0.052 1.535 2.188; C -0.805 2.228 1.315; C -0.048 2.664 0.214; C 1.295 2.279 0.428; C 1.357 1.582 1.646; H -0.228 1.089 3.132; H -1.864 2.375 1.453; H -0.419 3.237 -0.625; H 2.125 2.491 -0.228; H 2.243 1.162 2.096; C -2.144 -0.526 -1.505; C -2.591 0.342 -0.482; C -2.529 -0.355 0.735; C -2.044 -1.657 0.468; C -1.835 -1.766 -0.918; H -2.096 -0.293 -2.560; H -2.926 1.358 -0.619; H -2.809 0.028 1.704; H -1.906 -2.444 1.195; H -1.474 -2.639 -1.436; C 1.263 -2.271 -0.556; C 2.141 -1.571 0.303; C 2.639 -0.459 -0.398; C 2.040 -0.441 -1.670; C 1.200 -1.574 -1.773; H 0.740 -3.185 -0.316; H 2.419 -1.867 1.305; H 3.338 0.268 -0.017; H 2.227 0.284 -2.449; H 0.621 -1.854 -2.639"}}, {"species": "C2H4", "name": "ethylene", "formula": "C2H4", "smiles": "C=C", "spin": "singlet"}], "run_times": ["search over shapes, conformers and spins, with the learned potential OrbMol-v2, 3 runs (6 to 37 atoms): 14 to 561 s each on 4 vCPUs (AMD EPYC).", "PBE0-D3(BJ) relaxations and vibrations, in the DFT code, 2 runs (31 to 37 atoms): 228 to 878 s each on 16 vCPUs (AMD EPYC).", "single points in four functionals, with PBE0's charges and bond orders, in the DFT code, 2 runs (31 to 37 atoms): 197 to 436 s each on 16 vCPUs (AMD EPYC).", "PBE0-D3(BJ) relaxations and vibrations, in the DFT code (6 atoms): 10 s on 4 vCPUs (AMD EPYC).", "single points in four functionals, with PBE0's charges and bond orders, in the DFT code (6 atoms): 17 s on 4 vCPUs (AMD EPYC).", "PBE0 single points without and with spin–orbit coupling, in the DFT code, 2 runs (31 to 37 atoms): 23 to 53 s each on 16 vCPUs (AMD EPYC).", "CCSD(T) in a triple-zeta basis, and MP2 in a quadruple-zeta one, in the DFT code, 2 runs (31 to 37 atoms): 110 to 146 s each on one H200.", "PBE0 single points without and with spin–orbit coupling, in the DFT code (6 atoms): 3 s on 4 vCPUs (AMD EPYC).", "CCSD(T) in a triple-zeta basis, and MP2 in a quadruple-zeta one, in the DFT code (6 atoms): 5 s on 4 vCPUs (AMD EPYC).", "PBE0-D3(BJ) single points of the two unrelaxed fragments, in the DFT code (31 atoms): 69 s on 16 vCPUs (Intel Xeon)."]}